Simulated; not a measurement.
{"property": "binding energies and charge levels of a defect pair", "host": "4H-SiC", "formula": "SiC", "space_group": "P6_3mc", "defect": "Sc on a site of Si next to an interstitial H", "symbol": "Sc_Si–H_i", "method": "The defects' values and the gaps are calculated by DFT, and not measured. The main ones are the hybrid HSE06's, with r²SCAN's beside them where those were obtained. The program is the DFT code, a plane-wave PAW code, at 420 eV, with one mean-value k-point in each supercell. In every functional the cell is held at r²SCAN's lattice, and the host's sites and the distances between them are r²SCAN's. At each charge r²SCAN relaxed many starts in the small cell (sites, bonds made or broken, spins and random moves), and the best of those in the main cell. HSE06 then relaxed the best few at the charges that might be stable, with further starts where a carrier might settle on one atom. In the main cell the lowest states' energies add r²SCAN's change from that k-point to a 2×2×2 mesh. Charged cells have Kumagai and Oba's correction (Phys. Rev. B 89, 195205), by our own code, with the static permittivity. Band edges are the perfect crystal's in the same functional, a hybrid's from a coarse mesh plus r²SCAN's change to a fine one, and they aren't shifted to the measured gap. As a check of the size, r²SCAN's lowest structures were relaxed again in the large cell. There is no spin–orbit coupling, dispersion term or vibrational energy. Each run's spin is collinear and fixed. Open shells with no net spin were tried only on dangling bonds in a covalent crystal, or where some moments had turned over by themselves. Holes on separate anions were mostly tried only with parallel spins, so their net spin is undecided.", "known_error": "Against 60 measured levels of pairs, most of them in Si and none a deep one in an oxide, this method's HSE06 missed by 0.09 eV on average and by at most 0.42, so close levels or spins may be in the wrong order, and 14 of the 60 came out metastable or at or beyond a band's edge. Against 18 measured binding energies HSE06 missed by 0.21 eV on average and by at most 0.74, nearly always binding too strongly. Other functionals' values weren't checked against measurements. Levels in wide-gap oxides and nitrides are probably less sure, since they move with the share of exact exchange. The large cell moved about 95% of r²SCAN's levels and bindings by 0.09 eV or less, though it tends to move a layered host's further. Searching 61 defects again, with three times the random moves, found a lower state in HSE06 for 5 of them, by 0.2 to 0.5 eV, and at 7 of 183 stable charges.", "definitions": "The two parts are nearest neighbours of their kinds of site, and an interstitial lies beside its partner or on an atom beside it. A binding energy is the separate parts' energy less the pair's, so it's positive where they attract. At a fixed charge the parts share it in the cheapest way that their counted states allow, which may leave a hole (h⁺) or an electron (e⁻) to the crystal. At a given Fermi level each has its own stable charge, and electrons come and go at that level. A neutral defect is the lowest of its neutral state and its charged ones with their carriers given to the crystal, at the band's edge or self-trapped. Each charge has the lowest sites, shape and spin that were found for it, so a level may join states on unlike sites. Levels are thermodynamic. Stable charges, structures and unlabelled values are HSE06's. A level at or just beyond an edge is of a localised state, and may lie inside the real gap, above all where HSE06's is too narrow. Another functional's values are for the same charges, from its own valence band, and may lie outside its own gap. They're left out where no such state was obtained in it, or its lowest isn't counted. A state isn't counted if a carrier has over 30% of its weight spread on the far half of the atoms, so shallow, hydrogen-like levels are missing, and such a donor or acceptor shows as charged across the gap. Nor is one in which the host breaks down at an extreme charge, by joining its anions with more holes than the parts bring or by further atoms leaving their sites, though most that have a milder charge's shape do count, as do most pairs with v_O at +2. Such states weren't searched in full. A state's energy is its cell's less the perfect cell's, with its electrons exchanged at the valence band's top and no reservoir for its atoms. Its nearest atoms are in Å from its middle. An atom's moment is the spin in its share of the cell, which can be a neighbour's dangling bond's. A small v is a vacancy.", "notes_with_values_in_HSE06_unless_they_name_another_method": ["Some of these results are doubtful; see the notes after them."], "band_gap_eV": {"HSE06": 3.14, "r2SCAN": 2.6}, "binding_energies": {"at_fixed_charge": [{"reaction": "Sc_Si(-1) + H_i(+1) → Sc_Si–H_i(0)", "binding_eV": {"HSE06": 1.83, "r2SCAN": 1.79, "r2SCAN_in_the_large_cell": 1.78}}, {"reaction": "Sc_Si(-1) + H_i(-1) → Sc_Si–H_i(-2)", "binding_eV": {"HSE06": 0.15, "r2SCAN": 0.14, "r2SCAN_in_the_large_cell": 0.16}}], "by_fermi_level_in_HSE06": [{"fermi_level": "the valence band's top", "reaction": "Sc_Si(0) + H_i(+1) + e⁻ → Sc_Si–H_i(0)", "binding_eV": {"HSE06": 1.36}}, {"fermi_level": "mid-gap", "reaction": "Sc_Si(-1) + H_i(+1) → Sc_Si–H_i(0)", "binding_eV": {"HSE06": 1.83}}, {"fermi_level": "the conduction band's bottom", "reaction": "Sc_Si(-1) + H_i(-1) → Sc_Si–H_i(-2)", "binding_eV": {"HSE06": 0.15}}], "between_neutral_defects_in_HSE06": {"binding_eV": {"HSE06": 3.7}, "with_their_carriers_in_the_crystal": []}}, "stable_charges_in_HSE06": [0, -2], "charge_transition_levels": [{"transition": "(0/-2)", "above_valence_band_eV": {"HSE06": 2.61, "r2SCAN": 2.16, "r2SCAN_in_the_large_cell": 2.15}, "below_conduction_band_in_HSE06_eV": 0.53}], "levels_of_metastable_charges_between": [{"transition": "(-1/-2)", "above_valence_band_eV": {"HSE06": 1.52}, "below_conduction_band_in_HSE06_eV": 1.62}], "levels_at_or_just_beyond_an_edge_in_HSE06": [{"transition": "(+1/0)", "above_valence_band_eV": {"HSE06": -0.06}, "below_conduction_band_in_HSE06_eV": 3.2}], "parts_alone": {"Sc_Si": {"stable_charges_in_HSE06": [0, -1], "charge_transition_levels": [{"transition": "(0/-1)", "above_valence_band_eV": {"HSE06": 0.47, "r2SCAN": 0.23, "r2SCAN_in_the_large_cell": 0.2}, "below_conduction_band_in_HSE06_eV": 2.67}], "levels_at_or_just_beyond_an_edge_in_HSE06": [{"transition": "(+1/0)", "above_valence_band_eV": {"HSE06": -0.04, "r2SCAN": -0.22}, "below_conduction_band_in_HSE06_eV": 3.18}]}, "H_i": {"stable_charges_in_HSE06": [1, -1], "charge_transition_levels": [{"transition": "(+1/-1)", "above_valence_band_eV": {"HSE06": 1.77, "r2SCAN": 1.34, "r2SCAN_in_the_large_cell": 1.34}, "below_conduction_band_in_HSE06_eV": 1.37}], "levels_of_metastable_charges_between": [{"transition": "(+1/0)", "above_valence_band_eV": {"HSE06": 2.34, "r2SCAN": 1.88, "r2SCAN_in_the_large_cell": 1.88}, "below_conduction_band_in_HSE06_eV": 0.8}, {"transition": "(0/-1)", "above_valence_band_eV": {"HSE06": 1.2, "r2SCAN": 0.81, "r2SCAN_in_the_large_cell": 0.8}, "below_conduction_band_in_HSE06_eV": 1.94}]}}, "states": [{"method": "HSE06, with r²SCAN's change to the finer mesh in its energy", "charge": 2, "stable_for_fermi_levels_eV": null, "net_spin_μB": 0, "structure": "One Sc lies 0.59 Å from a 4-fold site of Si, with 1 H at 1.88 Å and 5 C at 2.05 to 2.54 Å. One H lies between the sites, with 1 C at 1.10 Å. Those two atoms are 1.88 Å apart.", "energy_eV": {"HSE06": -1512.547}, "of_which_Kumagai_Oba_correction_eV": 0.738}, {"method": "HSE06, with r²SCAN's change to the finer mesh in its energy", "charge": 1, "stable_for_fermi_levels_eV": null, "net_spin_μB": 1, "structure": "One Sc lies on a 4-fold site of Si, with 5 C at 2.08 to 2.93 Å. One H lies between the sites, with 1 C at 1.09 Å. Those two atoms are 3.23 Å apart. Its largest moments, in μB, are 0.55 on C and 0.11 on Sc.", "energy_eV": {"HSE06": -1513.198}, "of_which_Kumagai_Oba_correction_eV": 0.242}, {"method": "HSE06, with r²SCAN's change to the finer mesh in its energy", "charge": 0, "stable_for_fermi_levels_eV": [0.0, 2.61], "net_spin_μB": 0, "structure": "One Sc lies on a 4-fold site of Si, with 4 C at 2.10 to 2.16 Å. One H lies between the sites, with 1 C at 1.08 Å. Those two atoms are 3.24 Å apart.", "energy_eV": {"HSE06": -1513.257}, "of_which_Kumagai_Oba_correction_eV": 0, "nearest_atoms": ["Sc 0.00 -1.53 0.53", "H 0.00 1.53 -0.53", "C 0.00 0.53 -0.12", "Si 0.00 0.14 -1.98", "Si 1.63 1.09 0.69", "Si -1.63 1.08 0.69", "C 1.70 -2.61 -0.03", "C -1.71 -2.62 -0.03", "C -1.57 2.83 0.04", "C 1.57 2.85 0.04", "C 0.00 -1.63 2.67", "Si -1.56 2.81 -1.87", "Si 1.56 2.82 -1.87", "Si 0.00 3.71 0.67", "C 1.55 1.03 -2.52", "C -1.55 1.03 -2.52"], "next_state_found": {"method": "HSE06", "higher_by_eV": {"HSE06": 0.38}, "net_spin_μB": 0, "structure": "One H lies between the sites, with 1 C at 1.09 Å. One Sc lies 0.57 Å from a 4-fold site of Si, with 1 H at 1.87 Å and 5 C at 2.05 to 2.59 Å. Those two atoms are 1.87 Å apart."}}, {"method": "HSE06", "charge": -1, "stable_for_fermi_levels_eV": null, "net_spin_μB": 1, "structure": "One H lies between the sites, with 1 C at 1.11 Å. One Sc lies 0.42 Å from a 4-fold site of Si, with 1 H at 1.82 Å and 5 C at 2.07 to 2.70 Å. Those two atoms are 1.82 Å apart. Its largest moments, in μB, are 0.29 on Sc.", "energy_eV": {"HSE06": -1509.553}, "of_which_Kumagai_Oba_correction_eV": 0.075}, {"method": "HSE06, with r²SCAN's change to the finer mesh in its energy", "charge": -2, "stable_for_fermi_levels_eV": [2.61, 3.14], "net_spin_μB": 0, "structure": "One H lies between the sites, with 3 Si at 1.83 to 1.85 Å and 1 Sc at 1.84 Å. One Sc lies on a 4-fold site of Si, with 1 H at 1.84 Å and 4 C at 2.12 to 2.16 Å. Those two atoms are 1.84 Å apart.", "energy_eV": {"HSE06": -1508.029}, "of_which_Kumagai_Oba_correction_eV": 0.498, "nearest_atoms": ["H 0.74 -0.42 0.34", "Sc -0.74 0.42 -0.34", "Si 0.74 -0.43 2.17", "Si 2.26 0.43 -0.27", "Si 0.75 -2.17 -0.27", "C -0.81 -1.58 -1.02", "C 0.97 1.49 -1.02", "C -2.52 1.45 -0.99", "C -0.82 0.47 1.82", "C 0.76 -2.26 1.63", "C 2.33 0.47 1.64", "C 2.33 -1.35 -0.94"], "next_state_found": {"method": "HSE06, with r²SCAN's change to the finer mesh in its energy", "higher_by_eV": {"HSE06": 0.25}, "net_spin_μB": 0, "structure": "One Sc lies on a 4-fold site of Si, with 1 H at 1.83 Å and 4 C at 2.12 to 2.15 Å. One H lies between the sites, with 1 Sc at 1.83 Å and 3 Si at 1.84 to 1.85 Å. Those two atoms are 1.83 Å apart."}}], "search": {"charges_tried": [-4, -3, -2, -1, 0, 1, 2, 3, 4], "r2SCAN_relaxations_in_the_small_cell": 526, "r2SCAN_relaxations_in_the_main_cell": 28, "HSE06_relaxations": 13}, "host_crystal": {"lattice": "relaxed in r²SCAN", "primitive_cell_Å": ["3.0775 0.0000 0.0000", "-1.5388 2.6652 0.0000", "0.0000 0.0000 10.0765"], "atoms_Å": ["Si 0.0000 0.0000 10.0762", "Si 0.0000 0.0000 5.0380", "Si 0.0000 1.7768 2.5194", "Si 1.5388 0.8884 7.5577", "C 0.0000 0.0000 1.8885", "C 0.0000 0.0000 6.9268", "C 0.0000 1.7768 4.4143", "C 1.5388 0.8884 9.4526"], "static_permittivity_in_r2SCAN_xx_yy_zz": [9.7, 9.7, 10.4], "supercells": {"small": {"atoms": 96, "nearest_image_Å": 10.7}, "main": {"atoms": 160, "nearest_image_Å": 12.3, "matrix": [[0, 4, 0], [2, -1, -1], [-5, -2, 0]], "k_point": [0.188, 0.145, 0.25]}, "large": {"atoms": 320, "nearest_image_Å": 15.9}}}, "notes_on_the_results": {"notes_with_values_in_HSE06_unless_they_name_another_method": ["Sc_Si(+1) has another spin within 0.1 eV, so its spin is undecided."]}, "run_times": ["search of many r²SCAN relaxations, four at a time, in the small cell, 13 runs (96 to 97 atoms): 542 to 1,241 s each on 16 vCPUs (AMD EPYC, Intel Xeon).", "r²SCAN relaxation, in the main cell, 29 runs: 28 to 107 s each on 8 vCPUs (AMD EPYC, Intel Xeon).", "HSE06 band edges, in the primitive cell (8 atoms): 8 s on 32 vCPUs (AMD EPYC).", "r²SCAN band edges, in the primitive cell, 2 runs (8 atoms): 6 to 10 s each on 32 vCPUs (AMD EPYC).", "HSE06 relaxation, in the main cell, 14 runs: 5 to 11 s each on one H100.", "r²SCAN single point, in the main cell on 2×2×2 k-points, 18 runs: 34 to 101 s each on 16 vCPUs (AMD EPYC).", "r²SCAN single point, in the main cell, 8 runs: 21 to 51 s each on 8 vCPUs (AMD EPYC).", "r²SCAN relaxation, in the large cell: 31 s on 32 vCPUs (AMD EPYC).", "r²SCAN relaxation, in the large cell, 3 runs: 5 to 7 s each on one H100."]}